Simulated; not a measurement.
{"formula": "YCoO3", "space_group": "Pnma", "property": "a calculation that gave no result", "of": {"calculation": "the study of a defect", "settings": {"put": "Yb", "on": "Y", "light": true}}, "method": {"name": "the study of a defect, for the crystal as relaxed in r²SCAN", "program": "VASP 6.6.1"}, "notes": ["The remaining notes are on the crystal's structure and ground state.", "A real form can lie above another if it is made at high pressure or temperature. DFT can also misrank two forms, as r²SCAN puts rutile above anatase, and hcp Co above bcc."], "caution": "The crystal's structure or ground state is in some doubt; see the notes after the results.", "structure": {"cell": {"a": 5.413, "b": 7.358, "c": 5.131}, "sites": [["Y", "4c", 0.0697, 0.25, 0.4816], ["Co", "4a", 0, 0, 0], ["O", "4c", 0.4739, 0.25, 0.5968], ["O", "8d", 0.2, 0.5488, 0.6945]], "relaxed_in": "r²SCAN", "starting_structure": "a calculated one from the Materials Project"}, "ground_state": {"method": "r²SCAN", "program": "our DFT code", "energy_above_hull_meV_per_atom": 14, "magnetic_order": "none"}, "notes_on_the_results": {"notes": ["Its levels aren't settled, since at a charge of +1 and −1 a run didn't finish or didn't settle.", "The remaining notes are on the crystal's structure and ground state.", "The crystal lies 14 meV per atom above another structure of this formula, one from our own calculations in space group P2_1/m.", "At its size, the gap in r²SCAN is typically 20 to 40% too narrow, by our tests, and can be under half the real one."]}, "run_times": {"this_calculation": ["Our DFT code, r²SCAN single point, 2 runs (20 atoms): 9 s (54 k-points) and 15 s (200 k-points) on 4 vCPUs (AMD EPYC).", "Our DFT code, HSE06 single point with band energies (20 atoms, 90 k-points, bands at 4 k-points): 3.4 min on 16 vCPUs (AMD EPYC).", "Our DFT code, r²SCAN single point with band energies (20 atoms, 96 k-points, bands at 4 k-points): 21 s on 4 vCPUs (AMD EPYC).", "Our DFT code, r²SCAN DFPT Γ-point phonons, permittivity and Born charges with their ground state (20 atoms, 120 k-points, further k-points of its own for the field's response): 3.2 min on 16 vCPUs (AMD EPYC)."]}}